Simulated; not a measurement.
{"formula": "Mg2C3", "space_group": "C2/m", "property": "Raman spectrum", "method": {"name": "harmonic modes at Γ, from force constants, Born charges and Raman tensors by perturbation theory in r²SCAN, with Placzek's formula for a powder's areas at 532 nm and 300 K, off resonance", "program": "The DFT code, with our own scripts for the modes, their symmetries and their areas", "known_error": "In our tests on 40 insulators, half of 110 measured Raman lines were met within 1.4%, and nine in ten within 7%; the line of largest area was the one that is measured strongest in 8 of 10 crystals (whose spectra we took from memory), and no efficiency was set against a measured one."}, "notes": ["Strongest means of largest area. Widths aren't calculated, and a narrow line may stand taller.", "Only a few kinds of bond are examined in naming a mode's motion, so it may also stretch others.", "The remaining notes are on the crystal's structure and ground state.", "The gap in r²SCAN is typically 20 to 30% too narrow, by our tests."], "caution": "Some of these results are doubtful; see the notes after them.", "values": {"lines_allowed_by_symmetry": 6, "strongest_line_cm-1": 1218, "strongest_line_percent_of_area": 47, "strongest_line_efficiency_1e-9_per_cm_per_sr": 1300, "total_efficiency_1e-9_per_cm_per_sr": 2800, "lines": [{"frequency_cm-1": 232, "symmetry": "Bg", "area_percent_of_strongest": 5, "kinetic_energy_and_motion": "Mg 92%"}, {"frequency_cm-1": 257, "symmetry": "Ag", "area_percent_of_strongest": 2, "kinetic_energy_and_motion": "Mg 96%"}, {"frequency_cm-1": 318, "symmetry": "Ag", "area_percent_of_strongest": 46, "kinetic_energy_and_motion": "Mg 66%, C 34%"}, {"frequency_cm-1": 383, "symmetry": "Ag", "area_percent_of_strongest": 53, "kinetic_energy_and_motion": "C 62%, Mg 38%; turns C₃ groups"}, {"frequency_cm-1": 400, "symmetry": "Bg", "area_percent_of_strongest": 8, "kinetic_energy_and_motion": "C 92%; turns C₃ groups"}, {"frequency_cm-1": 1218, "symmetry": "Ag", "area_percent_of_strongest": 100, "kinetic_energy_and_motion": "C 100%; stretches C–C symmetrically"}], "optical_modes_by_where_symmetry_allows_them": {"Raman": "4Ag + 2Bg", "infrared": "2Au + 4Bu"}, "mean_electronic_permittivity": 6.48}, "structure": {"cell": {"a": 4.773, "b": 4.678, "c": 5.012, "beta": 104.31}, "sites": [["Mg", "4i", 0.3083, 0, 0.6984], ["C", "2a", 0, 0, 0], ["C", "4i", 0.1957, 0, 0.2386]], "relaxed_in": "r²SCAN", "starting_structure": "a calculated one from the Materials Cloud three-dimensional crystals database, as copied in the data set Massive Atomic Diversity"}, "ground_state": {"method": "r²SCAN", "program": "dft", "energy_above_hull_meV_per_atom": 112, "magnetic_order": "none"}, "notes_on_the_results": {"notes": ["In the vibration at 1218 cm⁻¹, with the largest move of an atom taken as 0.1 Å, the first-order changes of length include +0.10 Å for C–C (1.32 Å long) and −0.09 to +0.04 Å for Mg–C (2.23 to 2.50 Å long, and changing most at 2.23).", "For the three strongest lines, the sites with at least 15% of the kinetic energy are: C2 (100%) in the Ag line at 1218 cm⁻¹; C2 (62%) and Mg (38%) in the Ag line at 383 cm⁻¹; Mg (66%) and C2 (34%) in the Ag line at 318 cm⁻¹. An element's sites are numbered in the structure's order.", "With a least direct gap of only 2.64 eV in r²SCAN, the Raman strengths are rough, and in our test a gap of 1.2 eV gave ZnO the wrong strongest line. They grow fast as a gap narrows, so any error in the gap shows in them, and a laser of 2.33 eV that is near the real gap, or above it, gives other strengths, by resonance.", "A separate calculation of its harmonic spectrum, by frozen waves, found no imaginary mode at its own wavevectors.", "The remaining notes are on the crystal's structure and ground state.", "Another structure of this formula, one from the Materials Project in space group Pnnm, lies 53 meV per atom below the crystal."]}, "run_times": {"this_property": ["r²SCAN DFPT Γ-point phonons, permittivity and Born charges with their ground state (5 atoms, 288 k-points, further k-points of its own for the field's response): 14 s on 16 vCPUs (AMD EPYC).", "r²SCAN DFPT Raman tensors and χ⁽²⁾ with their ground state (5 atoms, 245 k-points, 486-point k-mesh for the density and further k-points of its own for the field's response): 30 s on 16 vCPUs (AMD EPYC).", "Together these used 12 vCPU-minutes."]}}